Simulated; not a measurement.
{"formula": "K3Cr(OH)6", "space_group": "R-3c", "property": "dielectric response", "method": {"name": "r²SCAN+U (U = 1 eV on Cr) finite displacements for the vibrations and the Born charges, by forces and Berry phases, and HSE06 perturbation theory for the electronic permittivity, at 0 K, in its magnetic order", "program": "dft", "known_error": "In our tests of this method on magnetic insulators in which HSE06 gave a value, most of them with a U, the electronic permittivity was typically 5% from the measured one (12 crystals, whose mean errors reached 10%), and the static one typically 7% (15, many measured at room temperature, whose mean errors reached 21%), but no tested crystal was molecular or hydrogen-bonded."}, "notes": ["Perturbation theory here doesn't take r²SCAN with spin, so the electronic permittivity is HSE06's, on the same structure.", "Harmonic stretches of bonds to H lie several per cent above the real ones.", "The indices and the reflectance, at normal incidence, hold well below the gap and above the vibrations, and the polarisability is by Clausius and Mossotti's relation. A single permittivity is a mean over directions, and the single index and the reflectance follow from the mean electronic permittivity. The principal indices are listed lowest first, and the birefringence is their spread.", "Tensors have x along a and y in the plane of a and b, and a Born tensor is that of the atom at its site's listed position, with a row for each direction of the field.", "The listed frequencies are harmonic, at Γ and transverse, with each degenerate set given once, and a negative one is imaginary. Stability away from Γ wasn't calculated.", "The remaining notes are on the crystal's structure and ground state.", "In our tests on oxides, the gap in r²SCAN with a U missed measured ones by 0.5 eV on average, and was about as often too wide as too narrow.", "r²SCAN+U can choose the wrong magnetic order, or give one to a crystal that really has none."], "caution": "Some of these results are doubtful; see the notes after them.", "structure": {"cell": {"a": 10.644, "c": 11.082}, "sites": [["K", "18e", 0.3777, 0, 0.25], ["Cr", "6b", 0, 0, 0], ["O", "36f", 0.0127, 0.1595, 0.3934], ["H", "36f", 0.0605, 0.1547, 0.3214]], "relaxed_in": "r²SCAN+U (U = 1 eV on Cr)", "starting_structure": "a calculated one from the Materials Project"}, "values": {"static_permittivity": null, "electronic_permittivity": 2.48, "ionic_permittivity": null, "refractive_index": 1.58, "principal_refractive_indices": [1.558, 1.558, 1.61], "birefringence": 0.052, "reflectance_below_the_gap": 0.05, "electronic_polarisability_Å3_per_formula_unit": 14.3, "static_permittivity_tensor": null, "electronic_permittivity_tensor": [[2.43, 0, 0], [0, 2.43, 0], [0, 0, 2.59]], "born_charges_e": [{"site": "K", "mean": 1.19, "tensor": [[1.18, 0, 0], [0, 1.3, 0.16], [0, 0.15, 1.08]]}, {"site": "Cr", "mean": 2.61, "tensor": [[2.36, 0.02, 0], [-0.02, 2.36, 0], [0, 0, 3.1]]}, {"site": "O", "mean": -1.29, "tensor": [[-1.03, 0.18, -0.29], [0.17, -1.51, 0.3], [-0.36, 0.39, -1.34]]}, {"site": "H", "mean": 0.27, "tensor": [[0.19, 0.02, 0.16], [0.01, 0.32, 0.01], [0.21, -0.02, 0.29]]}], "infrared_active_frequencies_cm-1": [-40, 71, 108, 138, 141, 162, 172, 227, 230, 253, 294, 306, 391, 397, 438, 443, 460, 592, 655, 777, 824, 3783, 3787, 3787], "permittivity_that_each_adds": null, "other_optical_frequencies_cm-1": [45, 71, 98, 106, 111, 122, 131, 138, 152, 154, 159, 182, 203, 227, 265, 304, 314, 328, 391, 407, 408, 456, 462, 482, 489, 620, 669, 723, 739, 751, 805, 827, 853, 3784, 3785, 3786, 3787, 3789], "highest_polar_longitudinal_frequency_cm-1": 3789}, "ground_state": {"method": "r²SCAN+U", "program": "dft", "energy_above_hull_meV_per_atom": 0, "magnetic_order": "antiferromagnetic"}, "notes_on_the_results": {"notes": ["The static permittivity is too unsure to count as a result. A polar vibration, at 40i cm⁻¹, is too near zero to tell whether the crystal would distort, since for such a vibration a real frequency under 59 cm⁻¹ can't be told from an imaginary one. From the electrons and the real vibrations alone, the static permittivity would be 14.1 in the plane of a and b and 7.49 along c, with a mean of 11.9. That leaves out a polar vibration that came out imaginary or at zero, so a real crystal's value may be far higher for a field along that vibration's dipole.", "The lowest optical vibration's kinetic energy is 53% K, 29% O and 17% H, and the highest one's 94% H.", "The structure's symmetry forbids piezoelectricity.", "For comparison, the crystal was relaxed again and calculated wholly in PBEsol, with a U of 2.8 eV on Cr. Its volume there is 1.4% smaller. Its gap on the k-mesh is then 2.89 eV. That gives a mean electronic permittivity of 2.80 and no firm static one, with the lowest vibration at 132i cm⁻¹. That relaxation, and any run in PBEsol with phonons or Berry phases, count in this record's times, but not in its values."]}, "run_times": {"this_property": ["r²SCAN+U finite-difference Γ-point phonons with their ground state (32 atoms, 32 k-points, spin-polarised): 5.3 min on 16 vCPUs (AMD EPYC).", "r²SCAN+U single point with Berry-phase polarisation, 14 runs (32 atoms, 4×4×4 k-mesh, spin-polarised): 34 s to 2.5 min each on 4 vCPUs, summing to 24 min.", "r²SCAN+U single point with Berry-phase polarisation, 2 runs (32 atoms, 4×4×4 k-mesh, spin-polarised): 19 to 27 s each on 16 vCPUs (AMD EPYC).", "r²SCAN+U single point with Berry-phase polarisation, 2 runs (32 atoms, 4×4×4 k-mesh, spin-polarised): 4 s each on one H100 GPU.", "HSE06 single point (32 atoms, 2×2×2 k-mesh, spin-polarised): 29 s on 16 vCPUs (Intel Xeon Platinum 8259CL).", "HSE06 DFPT permittivity and Born charges with their ground state (32 atoms, 2×2×2 k-mesh, further k-points of its own for the field's response, spin-polarised): 2.0 min on 32 vCPUs (AMD EPYC).", "PBEsol+U single point (32 atoms, 32 k-points, spin-polarised): 13 s on 4 vCPUs (AMD EPYC).", "PBEsol+U single point (32 atoms, 128 k-points, spin-polarised): 18 s on 16 vCPUs (AMD EPYC).", "PBEsol+U relaxation (32 atoms, 32 k-points, spin-polarised, 8 steps): 17 s on 16 vCPUs (AMD EPYC).", "PBEsol+U single point with band energies, 2 runs (32 atoms, 128 k-points, spin-polarised): 14 s (bands at 6 k-points) and 16 s (bands at 32 k-points) on 16 vCPUs (AMD EPYC).", "PBEsol+U DFPT Γ-point phonons, permittivity and Born charges with their ground state (32 atoms, 54 k-points, further k-points of its own for the field's response, spin-polarised): 67 s on 16 vCPUs (AMD EPYC).", "Together these used 5.0 vCPU-hours and 8 s of an H100."]}}